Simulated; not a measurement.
{"material": "Nb on AlGaAs₂(110)", "family": "semiconductors under one contact", "design": {"semiconductor": "AlGaAs2", "face": "(110)", "contact": "Nb"}, "name": "Nb on AlGaAs₂(110)", "semiconductor": "AlGaAs2", "semiconductor_face": "(110)", "contact": "Nb", "contact_structure": "bcc", "contact_space_group": "Im-3m", "spin": "none, so any magnetic order is left out", "terminating_element": null, "segregated_element": null, "method": "Periodic cells of alternating semiconductor and contact, each with two interfaces and its own orientation of the contact, which takes the strain. The learned potential PET-MAD chose each cell's endings and arrangement. Our DFT code then relaxed all but the semiconductor's middle in r²SCAN (PAW, 480 eV). A barrier joins r²SCAN's Fermi level to the bulk's HSE06 band edges through the electrostatic potential in that middle, with spin–orbit coupling in the valence edge. It and the interface energy are means of the cell's two interfaces. The interface energy is against the bulk semiconductor and the strained contact, whose strain energy is the learned potential's, at the chemical potentials given, which are in the middle of any range that is left free, and against the pure element for any added atoms. That with no reservoir has each cell at the potentials that favour it least, of those that the two crystals allow with the difference between the two mixed elements held as given. A relaxation has settled once its forces are under 0.12 eV/Å and the next step promises under 0.03 eV, or once they are under 0.35 eV/Å and two steps have gained under 0.03 eV.", "check_against_measurements": {"summary": "The calculated electron barriers were compared with 84 published values, for cleanly laid metals and a few silicides on 16 semiconductors, and their difference between two semiconductors under one contact was 0.42 eV off (root mean square), or 0.38 eV without two partly finished cases. Diamond, SiC, GaN and ZnO were then set aside, as their barriers had been 0.6 to 1.2 eV off in separate checks of changing the contact, and on the other eleven it was 0.30 eV off, against 0.58 eV for predicting none, with barriers that were 0.16 eV too low on average, and nearly 0.4 eV on ZnS, ZnTe and CdTe. The difference between two contacts on one III–V crystal was worse than predicting none, and so was that between two nitrides or other such compounds on Si or Ge. On Ge, counting a later comparison, six of the seven contacts that were calculated under 0.35 eV measure 0.49 to 0.60. The ordered alloys, InAs, GaSb, AlSb, AlP, BP, BAs, BeTe, CdSe, the polar faces of CdS, compound contacts on any of these but Si and Ge, hole barriers, interface energies and the effect of changing the face are unchecked.", "properties": {"electron barrier": {"bar": "missed, with an error in a change of 0.42 eV, against a bar of 0.40 and 1.50 for predicting no change, once two partly finished cases are counted", "least_change_taken_as_resolved": "0.45 eV"}}, "failed": {"a barrier's change between two contacts on one III–V crystal": "an error in a change of 0.22 eV, against a bar of 0.40 and 0.17 for predicting no change", "a barrier's change between two nitrides or other such compounds on Si or Ge": "an error in a change of 0.36 eV, against a bar of 0.40 and 0.26 for predicting no change"}}, "notes": ["arsenic's chemical potential is against its layers as r²SCAN relaxed them, which lie much further apart than in grey arsenic", "every interface is clean and at 0 K; the search lets the outer 3 to 4 Å of each crystal mix, which for a reactive metal can take up most or all of the contact, as that may be only 11 Å thick", "the search is short and can miss the lowest arrangement, and the barriers have no image lowering or band bending", "the k-mesh is shifted to leave out the zone's centre, so states at a band's very edge aren't sampled; a negative barrier means that the Fermi level lies in the band, and its size is rough", "VASP supplied the band edges' small steps from the k-mesh to the true extrema, and the spin–orbit shift", "the two mixed elements' chemical potentials differ as the energies of formation of AlAs and GaAs do, or as nearly as the contact allows", "AlGaAs₂ is an ordered crystal, which stands for the alloy with equal parts", "a parent compound's calculated gap is 0.2 to 0.4 eV too narrow, so this crystal's is probably narrower than the real alloy's"], "caution": "Some of these results are doubtful; see the notes after them.", "electron_barrier_eV": 0.64, "hole_barrier_eV": 1.1, "hse06_band_gap_eV": 1.74, "interface_energy_J_per_m2": 0.39, "interface_energy_with_no_reservoir_J_per_m2": 0.52, "values_are": "means over the cells", "cells_without_a_result": 0, "barrier_standard_error_eV": 0.09, "barrier_standard_error_is": "from the difference between a cell's two interfaces", "chemical_potentials_against_the_elements_eV": {"Al": -0.79, "Ga": -0.45, "As": -0.45, "Nb": 0.0}, "cells": [{"contact_face": "(110)", "contact_strains_percent": [-0.7, -0.9], "area_angstrom2": 45.5, "formula": "Al11As26Ga12Nb31", "electron_barrier_eV": 0.58, "hole_barrier_eV": 1.16, "interface_energy_J_per_m2": 0.31, "rough_electron_barriers_at_the_semiconductors_upper_and_lower_faces_from_the_field_in_its_middle_eV": [0.46, 0.71], "k_mesh": [6, 4, 1], "largest_force_eV_per_angstrom": 0.056, "relaxation_settled": true, "thickest_mixed_layer_angstrom": 0.5, "contact_atoms": 31, "contact_atoms_over_3.6_angstrom_from_the_semiconductors": 12, "structure_from_the_learned_potential": {"lattice_angstrom": [[0.0, 5.667, 0.0], [-8.029, 0.0, 0.0], [0.622, 2.2, 36.492]], "species": ["Nb", "Nb", "Nb", "Nb", "Nb", "Nb", "As", "As", "Nb", "Nb", "Nb", "Nb", "As", "Ga", "Ga", "As", "Al", "Al", "As", "As", "Ga", "As", "Ga", "As", "Al", "Al", "As", "As", "Ga", "As", "Ga", "As", "Al", "Al", "As", "As", "Ga", "As", "Ga", "As", "Al", "Al", "As", "As", "Ga", "As", "Ga", "As", "As", "As", "Al", "Al", "Ga", "As", "Ga", "As", "Nb", "Nb", "Nb", "Al", "As", "As", "Nb", "Nb", "Nb", "Nb", "Nb", "Nb", "Nb", "Nb", "Nb", "Nb", "Nb", "Nb", "Nb", "Nb", "Nb", "Nb", "Nb", "Nb"], "cartesian_positions_angstrom": [[-7.633, 1.78, -14.759], [-5.08, 5.673, -14.748], [-2.322, 3.718, -14.669], [-7.698, 4.637, -14.641], [-2.349, 0.902, -14.578], [-5.004, 2.809, -14.59], [-3.808, 4.798, -12.693], [-0.796, 2.684, -12.624], [-1.188, 5.524, -12.271], [-6.369, 0.839, -12.26], [-6.327, 3.744, -12.222], [-3.547, 2.07, -12.102], [-5.66, 2.253, -10.21], [-4.572, 5.49, -10.197], [-7.704, 5.235, -10.162], [-2.218, 1.067, -10.055], [-2.049, 2.725, -8.139], [-5.989, 2.912, -7.905], [-4.013, 4.292, -8.039], [-0.024, 4.194, -8.005], [-4.015, 0.0, -6.022], [-6.022, 1.422, -6.022], [0.0, 0.0, -6.022], [-2.007, 1.422, -6.022], [-6.022, 2.833, -4.015], [-2.007, 2.833, -4.015], [-4.015, 4.245, -4.015], [0.0, 4.245, -4.015], [-4.015, 0.0, -2.007], [-6.022, 1.422, -2.007], [0.0, 0.0, -2.007], [-2.007, 1.422, -2.007], [-6.022, 2.833, 0.0], [-2.007, 2.833, 0.0], [-4.015, 4.245, 0.0], [0.0, 4.245, 0.0], [-4.015, 0.0, 2.007], [-6.022, 1.422, 2.007], [0.0, 0.0, 2.007], [-2.007, 1.422, 2.007], [-6.022, 2.833, 4.015], [-2.007, 2.833, 4.015], [-4.015, 4.245, 4.015], [0.0, 4.245, 4.015], [-4.015, 0.0, 6.022], [-6.022, 1.422, 6.022], [0.0, 0.0, 6.022], [-2.007, 1.422, 6.022], [-3.997, 4.203, 8.009], [-0.008, 4.244, 8.051], [-6.027, 2.842, 7.999], [-1.999, 2.81, 8.042], [-4.094, 5.57, 10.024], [-6.008, 1.419, 9.973], [-0.076, 5.576, 10.111], [-2.387, 1.685, 10.219], [-4.446, 2.198, 12.183], [-1.669, 5.69, 12.224], [-7.088, 1.13, 12.388], [-1.698, 2.815, 12.446], [-7.383, 3.85, 12.516], [-4.321, 5.129, 12.602], [-3.043, 1.201, 14.506], [-5.716, 3.109, 14.571], [-3.041, 4.004, 14.618], [-0.394, 4.944, 14.696], [-5.729, 0.331, 14.684], [-0.36, 2.076, 14.709], [-7.08, 1.203, 17.062], [-7.052, 4.032, 17.015], [-1.704, 3.076, 17.044], [-4.36, 2.159, 17.001], [-1.76, 5.912, 17.051], [-4.389, 4.994, 16.994], [-0.39, 2.12, 19.474], [-0.367, 4.954, 19.45], [-3.04, 4.056, 19.48], [-5.724, 3.098, 19.369], [-3.068, 1.219, 19.44], [-5.724, 5.927, 19.429]]}, "structure_relaxed_in_r2scan": {"lattice_angstrom": [[0.0, 5.667, 0.0], [-8.029, 0.0, 0.0], [0.603, 2.219, 36.374]], "species": ["Nb", "Nb", "Nb", "Nb", "Nb", "Nb", "As", "As", "Nb", "Nb", "Nb", "Nb", "As", "Ga", "Ga", "As", "Al", "Al", "As", "As", "Ga", "As", "Ga", "As", "Al", "Al", "As", "As", "Ga", "As", "Ga", "As", "Al", "Al", "As", "As", "Ga", "As", "Ga", "As", "Al", "Al", "As", "As", "Ga", "As", "Ga", "As", "As", "As", "Al", "Al", "Ga", "As", "Ga", "As", "Nb", "Nb", "Nb", "Al", "As", "As", "Nb", "Nb", "Nb", "Nb", "Nb", "Nb", "Nb", "Nb", "Nb", "Nb", "Nb", "Nb", "Nb", "Nb", "Nb", "Nb", "Nb", "Nb"], "cartesian_positions_angstrom": [[-7.65, 1.705, -14.702], [-5.077, 5.632, -14.686], [-2.336, 3.671, -14.638], [-7.713, 4.575, -14.63], [-2.34, 0.836, -14.562], [-4.994, 2.744, -14.578], [-3.828, 4.722, -12.605], [-0.854, 2.648, -12.608], [-1.173, 5.462, -12.274], [-6.352, 0.747, -12.224], [-6.408, 3.66, -12.226], [-3.628, 1.979, -12.086], [-5.65, 2.282, -10.212], [-4.599, 5.551, -10.112], [-7.661, 5.262, -10.129], [-2.209, 1.043, -10.04], [-2.049, 2.708, -8.176], [-5.997, 2.916, -7.907], [-4.011, 4.279, -8.018], [-0.035, 4.189, -7.991], [-4.015, 0.0, -6.022], [-6.022, 1.422, -6.022], [0.0, 0.0, -6.022], [-2.007, 1.422, -6.022], [-6.022, 2.833, -4.015], [-2.007, 2.833, -4.015], [-4.015, 4.245, -4.015], [0.0, 4.245, -4.015], [-4.015, 0.0, -2.007], [-6.022, 1.422, -2.007], [0.0, 0.0, -2.007], [-2.007, 1.422, -2.007], [-6.022, 2.833, 0.0], [-2.007, 2.833, 0.0], [-4.015, 4.245, 0.0], [0.0, 4.245, 0.0], [-4.015, 0.0, 2.007], [-6.022, 1.422, 2.007], [0.0, 0.0, 2.007], [-2.007, 1.422, 2.007], [-6.022, 2.833, 4.015], [-2.007, 2.833, 4.015], [-4.015, 4.245, 4.015], [0.0, 4.245, 4.015], [-4.015, 0.0, 6.022], [-6.022, 1.422, 6.022], [0.0, 0.0, 6.022], [-2.007, 1.422, 6.022], [-3.999, 4.206, 7.986], [-0.01, 4.243, 8.031], [-6.026, 2.839, 8.021], [-2.002, 2.814, 8.051], [-4.104, 5.59, 9.985], [-5.999, 1.44, 9.996], [-0.064, 5.568, 10.076], [-2.369, 1.712, 10.229], [-4.384, 2.202, 12.234], [-1.652, 5.753, 12.211], [-7.144, 1.14, 12.374], [-1.652, 2.861, 12.445], [-7.295, 3.9, 12.476], [-4.29, 5.109, 12.516], [-3.021, 1.177, 14.537], [-5.711, 3.021, 14.589], [-3.026, 3.99, 14.561], [-0.374, 4.939, 14.68], [-5.715, 0.274, 14.625], [-0.342, 2.058, 14.68], [-7.083, 1.144, 17.035], [-7.051, 3.984, 17.018], [-1.709, 3.042, 16.983], [-4.353, 2.139, 16.978], [-1.741, 5.85, 16.988], [-4.36, 4.959, 16.995], [-0.406, 2.076, 19.404], [-0.387, 4.905, 19.367], [-3.048, 4.013, 19.429], [-5.726, 3.063, 19.33], [-3.064, 1.184, 19.352], [-5.724, 5.876, 19.383]]}}, {"contact_face": "(100)", "contact_strains_percent": [5.1, -0.8], "area_angstrom2": 68.3, "formula": "Al21As45Ga20Nb48", "electron_barrier_eV": 0.85, "hole_barrier_eV": 0.89, "interface_energy_J_per_m2": 0.21, "rough_electron_barriers_at_the_semiconductors_upper_and_lower_faces_from_the_field_in_its_middle_eV": [1.16, 0.54], "k_mesh": [4, 4, 1], "largest_force_eV_per_angstrom": 0.078, "relaxation_settled": true, "thickest_mixed_layer_angstrom": 0.0, "contact_atoms": 48, "contact_atoms_over_3.6_angstrom_from_the_semiconductors": 24, "structure_from_the_learned_potential": {"lattice_angstrom": [[4.015, 5.667, 0.0], [-8.029, 5.667, 0.0], [5.626, -0.31, 41.444]], "species": ["Nb", "Nb", "Nb", "Nb", "Nb", "Nb", "Nb", "Nb", "Nb", "Nb", "Nb", "Nb", "Nb", "Nb", "Nb", "Nb", "Nb", "Nb", "As", "As", "As", "As", "As", "Ga", "Al", "Al", "As", "Al", "As", "Ga", "As", "As", "Ga", "Ga", "Al", "Al", "Al", "As", "As", "As", "Ga", "As", "Ga", "As", "Ga", "As", "Al", "Al", "Al", "As", "As", "As", "Ga", "As", "Ga", "As", "Ga", "As", "Al", "Al", "Al", "As", "As", "As", "Ga", "As", "Ga", "As", "Ga", "As", "Al", "Al", "Al", "As", "As", "As", "Ga", "As", "Ga", "As", "Ga", "As", "As", "As", "As", "Al", "Al", "Al", "Ga", "Ga", "Ga", "As", "As", "As", "Al", "As", "Al", "Al", "As", "As", "As", "Ga", "As", "As", "Nb", "Nb", "Nb", "Nb", "Nb", "Nb", "Nb", "Nb", "Nb", "Nb", "Nb", "Nb", "Nb", "Nb", "Nb", "Nb", "Nb", "Nb", "Nb", "Nb", "Nb", "Nb", "Nb", "Nb", "Nb", "Nb", "Nb", "Nb", "Nb", "Nb"], "cartesian_positions_angstrom": [[-0.118, 3.189, -18.372], [-2.805, 5.067, -18.36], [1.882, 6.007, -18.361], [-5.476, 6.955, -18.335], [-0.802, 7.882, -18.348], [-3.46, 9.788, -18.321], [-2.457, 2.722, -16.804], [2.248, 3.648, -16.761], [-3.124, 7.437, -16.736], [-5.128, 4.603, -16.722], [0.231, 0.851, -16.714], [-0.445, 5.535, -16.716], [-0.086, 3.179, -15.172], [1.966, 6.058, -15.121], [-2.842, 5.061, -15.122], [-0.783, 7.896, -15.062], [-5.46, 6.965, -15.041], [-3.417, 9.804, -15.022], [-2.429, 2.714, -14.033], [2.279, 3.738, -13.975], [-3.154, 7.402, -13.936], [-5.119, 4.602, -13.893], [0.209, 0.82, -13.873], [-0.4, 5.577, -13.862], [-1.216, 8.053, -12.315], [1.196, 2.424, -12.19], [-0.368, 4.282, -11.77], [-2.654, 3.383, -11.597], [-5.896, 6.973, -10.202], [-3.821, 5.37, -10.298], [-2.01, 7.161, -10.12], [1.927, 7.126, -10.064], [-0.033, 5.706, -9.842], [-0.005, 0.315, -9.677], [-6.013, 8.435, -8.096], [-1.958, 8.513, -8.053], [-2.053, 2.831, -7.996], [-4.006, 4.296, -8.051], [-4.019, 9.881, -8.053], [-0.0, 4.175, -7.975], [-4.015, 5.667, -6.022], [-2.007, 7.089, -6.022], [4.015, 5.667, -6.022], [-6.022, 7.089, -6.022], [0.0, 5.667, -6.022], [-2.007, 1.422, -6.022], [-2.007, 8.5, -4.015], [2.007, 2.833, -4.015], [-2.007, 2.833, -4.015], [-4.015, 4.245, -4.015], [-4.015, 9.911, -4.015], [0.0, 4.245, -4.015], [-4.015, 5.667, -2.007], [-2.007, 7.089, -2.007], [4.015, 5.667, -2.007], [-6.022, 7.089, -2.007], [0.0, 5.667, -2.007], [-2.007, 1.422, -2.007], [-2.007, 8.5, 0.0], [-6.022, 8.5, 0.0], [-2.007, 2.833, 0.0], [-4.015, 4.245, 0.0], [-4.015, 9.911, 0.0], [0.0, 4.245, 0.0], [-4.015, 5.667, 2.007], [-2.007, 7.089, 2.007], [4.015, 5.667, 2.007], [-6.022, 7.089, 2.007], [0.0, 5.667, 2.007], [-2.007, 1.422, 2.007], [-2.007, 8.5, 4.015], [-6.022, 8.5, 4.015], [-2.007, 2.833, 4.015], [-4.015, 4.245, 4.015], [-4.015, 9.911, 4.015], [0.0, 4.245, 4.015], [-4.015, 5.667, 6.022], [-2.007, 7.089, 6.022], [4.015, 5.667, 6.022], [-6.022, 7.089, 6.022], [0.0, 5.667, 6.022], [-2.007, 1.422, 6.022], [-4.0, 9.928, 8.022], [-0.035, 4.243, 8.024], [-4.032, 4.252, 8.043], [-6.036, 8.538, 8.013], [-2.009, 8.468, 8.035], [-2.014, 2.798, 8.074], [-4.022, 5.87, 9.917], [-3.827, 11.138, 10.204], [0.14, 5.374, 10.214], [2.1, 6.944, 10.096], [-1.951, 7.079, 10.095], [-6.07, 7.288, 10.128], [-2.673, 9.103, 11.382], [-4.431, 4.292, 11.739], [1.232, 3.495, 11.765], [-2.84, 2.428, 12.024], [2.733, 4.645, 13.654], [0.043, 6.541, 13.708], [0.746, 1.817, 13.729], [-4.612, 5.646, 13.765], [-2.68, 8.418, 13.814], [-1.879, 3.789, 13.851], [2.408, 7.017, 14.839], [0.43, 4.212, 14.884], [-3.03, 10.803, 14.917], [-0.287, 8.912, 14.914], [-4.983, 7.995, 14.946], [-2.225, 6.119, 14.956], [0.068, 6.607, 16.537], [2.741, 4.681, 16.533], [-4.624, 5.611, 16.555], [0.723, 1.847, 16.562], [-2.615, 8.472, 16.601], [-1.942, 3.726, 16.607], [0.416, 4.222, 18.161], [2.414, 7.055, 18.154], [-2.94, 10.832, 18.169], [-2.264, 6.114, 18.192], [-4.95, 7.988, 18.183], [-0.257, 8.955, 18.182], [0.101, 6.596, 19.833], [2.764, 4.709, 19.817], [-2.577, 8.486, 19.831], [-1.9, 3.77, 19.841], [0.76, 1.873, 19.824], [-4.583, 5.655, 19.835], [-2.206, 6.15, 21.445], [0.459, 4.262, 21.44], [-4.902, 8.034, 21.426], [-0.197, 8.986, 21.443], [2.469, 7.093, 21.437], [-2.89, 10.876, 21.425]]}, "structure_relaxed_in_r2scan": {"lattice_angstrom": [[4.015, 5.667, 0.0], [-8.029, 5.667, 0.0], [5.537, -0.391, 41.33]], "species": ["Nb", "Nb", "Nb", "Nb", "Nb", "Nb", "Nb", "Nb", "Nb", "Nb", "Nb", "Nb", "Nb", "Nb", "Nb", "Nb", "Nb", "Nb", "As", "As", "As", "As", "As", "Ga", "Al", "Al", "As", "Al", "As", "Ga", "As", "As", "Ga", "Ga", "Al", "Al", "Al", "As", "As", "As", "Ga", "As", "Ga", "As", "Ga", "As", "Al", "Al", "Al", "As", "As", "As", "Ga", "As", "Ga", "As", "Ga", "As", "Al", "Al", "Al", "As", "As", "As", "Ga", "As", "Ga", "As", "Ga", "As", "Al", "Al", "Al", "As", "As", "As", "Ga", "As", "Ga", "As", "Ga", "As", "As", "As", "As", "Al", "Al", "Al", "Ga", "Ga", "Ga", "As", "As", "As", "Al", "As", "Al", "Al", "As", "As", "As", "Ga", "As", "As", "Nb", "Nb", "Nb", "Nb", "Nb", "Nb", "Nb", "Nb", "Nb", "Nb", "Nb", "Nb", "Nb", "Nb", "Nb", "Nb", "Nb", "Nb", "Nb", "Nb", "Nb", "Nb", "Nb", "Nb", "Nb", "Nb", "Nb", "Nb", "Nb", "Nb"], "cartesian_positions_angstrom": [[-0.079, 3.206, -18.34], [-2.789, 5.088, -18.326], [1.929, 6.022, -18.331], [-5.443, 6.972, -18.297], [-0.782, 7.903, -18.324], [-3.441, 9.8, -18.308], [-2.441, 2.733, -16.812], [2.253, 3.668, -16.734], [-3.121, 7.438, -16.726], [-5.131, 4.62, -16.711], [0.24, 0.856, -16.701], [-0.43, 5.544, -16.719], [-0.098, 3.219, -15.142], [1.952, 6.068, -15.117], [-2.839, 5.066, -15.13], [-0.783, 7.911, -15.119], [-5.447, 6.986, -15.028], [-3.428, 9.805, -15.016], [-2.45, 2.726, -14.046], [2.268, 3.759, -13.95], [-3.12, 7.407, -13.916], [-5.123, 4.601, -13.874], [0.227, 0.84, -13.869], [-0.414, 5.618, -13.842], [-1.133, 7.987, -12.32], [1.155, 2.436, -12.211], [-0.429, 4.276, -11.78], [-2.743, 3.394, -11.626], [-5.908, 6.998, -10.21], [-3.819, 5.395, -10.31], [-2.028, 7.173, -10.12], [1.922, 7.141, -10.069], [-0.05, 5.714, -9.86], [-0.008, 0.336, -9.648], [-6.032, 8.445, -8.1], [-1.951, 8.507, -8.06], [-2.055, 2.835, -8.002], [-4.011, 4.31, -8.044], [-4.021, 9.87, -8.039], [-0.007, 4.196, -7.976], [-4.015, 5.667, -6.022], [-2.007, 7.089, -6.022], [4.015, 5.667, -6.022], [-6.022, 7.089, -6.022], [0.0, 5.667, -6.022], [-2.007, 1.422, -6.022], [-2.007, 8.5, -4.015], [2.007, 2.833, -4.015], [-2.007, 2.833, -4.015], [-4.015, 4.245, -4.015], [-4.015, 9.911, -4.015], [0.0, 4.245, -4.015], [-4.015, 5.667, -2.007], [-2.007, 7.089, -2.007], [4.015, 5.667, -2.007], [-6.022, 7.089, -2.007], [0.0, 5.667, -2.007], [-2.007, 1.422, -2.007], [-2.007, 8.5, 0.0], [-6.022, 8.5, 0.0], [-2.007, 2.833, 0.0], [-4.015, 4.245, 0.0], [-4.015, 9.911, 0.0], [0.0, 4.245, 0.0], [-4.015, 5.667, 2.007], [-2.007, 7.089, 2.007], [4.015, 5.667, 2.007], [-6.022, 7.089, 2.007], [0.0, 5.667, 2.007], [-2.007, 1.422, 2.007], [-2.007, 8.5, 4.015], [-6.022, 8.5, 4.015], [-2.007, 2.833, 4.015], [-4.015, 4.245, 4.015], [-4.015, 9.911, 4.015], [0.0, 4.245, 4.015], [-4.015, 5.667, 6.022], [-2.007, 7.089, 6.022], [4.015, 5.667, 6.022], [-6.022, 7.089, 6.022], [0.0, 5.667, 6.022], [-2.007, 1.422, 6.022], [-3.993, 9.938, 8.016], [-0.029, 4.248, 8.021], [-4.02, 4.261, 8.034], [-6.028, 8.538, 8.02], [-1.997, 8.473, 8.039], [-2.006, 2.796, 8.091], [-4.001, 5.887, 9.907], [-3.801, 11.132, 10.237], [0.161, 5.372, 10.237], [2.119, 6.947, 10.121], [-1.918, 7.081, 10.097], [-6.041, 7.309, 10.146], [-2.621, 9.108, 11.402], [-4.387, 4.311, 11.731], [1.242, 3.478, 11.824], [-2.837, 2.419, 12.056], [2.717, 4.679, 13.669], [0.05, 6.573, 13.703], [0.756, 1.824, 13.722], [-4.621, 5.679, 13.739], [-2.684, 8.457, 13.811], [-1.895, 3.822, 13.84], [2.414, 7.056, 14.84], [0.41, 4.228, 14.887], [-3.013, 10.827, 14.941], [-0.292, 8.943, 14.917], [-4.985, 8.018, 14.958], [-2.245, 6.144, 14.94], [0.061, 6.616, 16.528], [2.724, 4.7, 16.537], [-4.626, 5.634, 16.55], [0.723, 1.864, 16.549], [-2.623, 8.484, 16.591], [-1.948, 3.746, 16.585], [0.398, 4.221, 18.129], [2.41, 7.064, 18.123], [-2.956, 10.846, 18.132], [-2.269, 6.12, 18.146], [-4.96, 7.998, 18.167], [-0.262, 8.957, 18.15], [0.082, 6.568, 19.772], [2.737, 4.7, 19.77], [-2.588, 8.474, 19.793], [-1.916, 3.756, 19.79], [0.742, 1.86, 19.777], [-4.598, 5.642, 19.765], [-2.228, 6.112, 21.382], [0.41, 4.217, 21.385], [-4.936, 7.996, 21.354], [-0.236, 8.929, 21.367], [2.428, 7.043, 21.39], [-2.921, 10.834, 21.354]]}}, {"contact_face": "(110)", "contact_strains_percent": [5.3, 5.1], "area_angstrom2": 68.3, "formula": "Al21As45Ga24Nb58", "electron_barrier_eV": 0.52, "hole_barrier_eV": 1.22, "interface_energy_J_per_m2": 0.45, "k_mesh": [4, 4, 1], "largest_force_eV_per_angstrom": 0.092, "relaxation_settled": true, "thickest_mixed_layer_angstrom": 0.3, "contact_atoms": 58, "contact_atoms_over_3.6_angstrom_from_the_semiconductors": 40, "structure_from_the_learned_potential": {"lattice_angstrom": [[4.015, 5.667, 0.0], [-8.029, 5.667, 0.0], [3.015, 0.002, 45.757]], "species": ["Nb", "Nb", "Nb", "Nb", "Nb", "Nb", "Nb", "Nb", "Nb", "Nb", "Nb", "Nb", "Nb", "Nb", "Nb", "Nb", "As", "As", "Ga", "Ga", "As", "Ga", "Nb", "Al", "Al", "As", "Al", "As", "As", "As", "As", "As", "Ga", "Ga", "Ga", "Al", "Al", "Al", "As", "As", "As", "Ga", "As", "Ga", "As", "Ga", "As", "Al", "Al", "Al", "As", "As", "As", "Ga", "As", "Ga", "As", "Ga", "As", "Al", "Al", "Al", "As", "As", "As", "Ga", "As", "Ga", "As", "Ga", "As", "Al", "Al", "Al", "As", "As", "As", "Ga", "As", "Ga", "As", "Ga", "As", "As", "As", "As", "Al", "Al", "Al", "Ga", "Ga", "Ga", "As", "As", "As", "As", "As", "Al", "As", "Al", "Al", "Nb", "Ga", "As", "Ga", "Ga", "As", "As", "Nb", "Nb", "Nb", "Nb", "Nb", "Nb", "Nb", "Nb", "Nb", "Nb", "Nb", "Nb", "Nb", "Nb", "Nb", "Nb", "Nb", "Nb", "Nb", "Nb", "Nb", "Nb", "Nb", "Nb", "Nb", "Nb", "Nb", "Nb", "Nb", "Nb", "Nb", "Nb", "Nb", "Nb", "Nb", "Nb", "Nb", "Nb", "Nb", "Nb"], "cartesian_positions_angstrom": [[-3.966, 4.739, -18.529], [2.051, 4.745, -18.495], [-0.944, 4.773, -18.497], [-2.98, 10.374, -18.492], [-1.952, 7.579, -18.482], [-4.968, 7.58, -18.465], [1.059, 7.573, -18.462], [0.05, 1.908, -18.447], [-0.984, 8.999, -16.298], [1.004, 3.405, -16.287], [-2.922, 6.133, -16.291], [3.094, 6.094, -16.281], [-2.014, 3.328, -16.269], [-5.93, 6.119, -16.267], [-4.008, 8.877, -16.236], [0.083, 6.31, -16.221], [-1.996, 7.565, -14.38], [-5.703, 7.772, -14.372], [-0.767, 4.65, -14.387], [-3.263, 10.651, -14.352], [1.796, 7.299, -14.297], [-4.053, 4.866, -14.298], [2.036, 4.693, -14.08], [-2.034, 2.751, -12.087], [-2.021, 8.458, -12.068], [0.003, 4.202, -12.04], [-5.944, 8.457, -11.996], [-3.973, 10.005, -12.02], [-4.021, 4.187, -11.976], [-2.018, 7.064, -10.064], [1.994, 7.063, -10.056], [-5.987, 7.071, -10.012], [-0.017, 5.654, -10.034], [-3.992, 5.637, -10.007], [-4.01, 11.372, -9.997], [-2.007, 8.482, -8.034], [-2.011, 2.814, -8.032], [-6.015, 8.522, -8.007], [-0.009, 4.232, -8.039], [-4.001, 9.911, -8.036], [-4.016, 4.22, -8.023], [-4.015, 5.667, -6.022], [-2.007, 7.089, -6.022], [4.015, 5.667, -6.022], [-6.022, 7.089, -6.022], [0.0, 5.667, -6.022], [-2.007, 1.422, -6.022], [-2.007, 8.5, -4.015], [2.007, 2.833, -4.015], [-2.007, 2.833, -4.015], [-4.015, 4.245, -4.015], [-4.015, 9.911, -4.015], [0.0, 4.245, -4.015], [-4.015, 5.667, -2.007], [-2.007, 7.089, -2.007], [4.015, 5.667, -2.007], [-6.022, 7.089, -2.007], [0.0, 5.667, -2.007], [-2.007, 1.422, -2.007], [-2.007, 8.5, 0.0], [-6.022, 8.5, 0.0], [-2.007, 2.833, 0.0], [-4.015, 4.245, 0.0], [-4.015, 9.911, 0.0], [0.0, 4.245, 0.0], [-4.015, 5.667, 2.007], [-2.007, 7.089, 2.007], [4.015, 5.667, 2.007], [-6.022, 7.089, 2.007], [0.0, 5.667, 2.007], [-2.007, 1.422, 2.007], [-2.007, 8.5, 4.015], [-6.022, 8.5, 4.015], [-2.007, 2.833, 4.015], [-4.015, 4.245, 4.015], [-4.015, 9.911, 4.015], [0.0, 4.245, 4.015], [-4.015, 5.667, 6.022], [-2.007, 7.089, 6.022], [4.015, 5.667, 6.022], [-6.022, 7.089, 6.022], [0.0, 5.667, 6.022], [-2.007, 1.422, 6.022], [-4.02, 4.221, 8.024], [-4.005, 9.911, 8.036], [-0.013, 4.231, 8.039], [-6.019, 8.521, 8.006], [-2.016, 2.814, 8.031], [-2.012, 8.483, 8.032], [-4.018, 11.372, 9.996], [-4.0, 5.637, 10.009], [-0.025, 5.655, 10.032], [-5.994, 7.072, 10.014], [1.986, 7.062, 10.055], [-2.025, 7.064, 10.062], [-4.033, 4.185, 11.978], [-3.983, 10.004, 12.018], [-5.96, 8.464, 11.995], [-0.014, 4.2, 12.036], [-2.034, 8.459, 12.065], [-2.047, 2.748, 12.087], [2.021, 4.698, 14.08], [-4.053, 4.875, 14.298], [1.787, 7.306, 14.3], [-3.277, 10.658, 14.349], [-0.774, 4.654, 14.386], [-5.712, 7.781, 14.373], [-2.008, 7.573, 14.38], [0.075, 6.317, 16.218], [-4.016, 8.883, 16.232], [-5.935, 6.124, 16.262], [-2.023, 3.337, 16.268], [3.086, 6.099, 16.282], [-2.924, 6.138, 16.293], [0.996, 3.415, 16.29], [-0.99, 9.008, 16.297], [0.046, 1.911, 18.448], [1.055, 7.579, 18.461], [-4.974, 7.586, 18.465], [-1.959, 7.588, 18.483], [-2.986, 10.382, 18.496], [-0.95, 4.777, 18.498], [2.047, 4.752, 18.498], [-3.976, 4.745, 18.529], [1.043, 3.332, 20.67], [-5.982, 6.164, 20.676], [-2.965, 6.16, 20.692], [-1.956, 3.331, 20.678], [3.061, 6.16, 20.673], [-3.972, 8.993, 20.687], [-0.961, 8.999, 20.699], [0.044, 6.164, 20.679], [0.053, 1.913, 22.885], [-2.964, 10.415, 22.889], [-3.969, 4.749, 22.884], [1.055, 7.579, 22.873], [2.057, 4.743, 22.869], [-4.975, 7.577, 22.876], [-1.966, 7.576, 22.884], [-0.955, 4.742, 22.876], [3.062, 6.162, 25.075], [-3.969, 8.997, 25.086], [-0.956, 8.991, 25.077], [0.053, 6.159, 25.064], [1.061, 3.329, 25.076], [-5.967, 6.158, 25.089], [-2.965, 6.162, 25.088], [-1.959, 3.33, 25.064]]}, "structure_relaxed_in_r2scan": {"lattice_angstrom": [[4.015, 5.667, 0.0], [-8.029, 5.667, 0.0], [2.985, 0.019, 45.637]], "species": ["Nb", "Nb", "Nb", "Nb", "Nb", "Nb", "Nb", "Nb", "Nb", "Nb", "Nb", "Nb", "Nb", "Nb", "Nb", "Nb", "As", "As", "Ga", "Ga", "As", "Ga", "Nb", "Al", "Al", "As", "Al", "As", "As", "As", "As", "As", "Ga", "Ga", "Ga", "Al", "Al", "Al", "As", "As", "As", "Ga", "As", "Ga", "As", "Ga", "As", "Al", "Al", "Al", "As", "As", "As", "Ga", "As", "Ga", "As", "Ga", "As", "Al", "Al", "Al", "As", "As", "As", "Ga", "As", "Ga", "As", "Ga", "As", "Al", "Al", "Al", "As", "As", "As", "Ga", "As", "Ga", "As", "Ga", "As", "As", "As", "As", "Al", "Al", "Al", "Ga", "Ga", "Ga", "As", "As", "As", "As", "As", "Al", "As", "Al", "Al", "Nb", "Ga", "As", "Ga", "Ga", "As", "As", "Nb", "Nb", "Nb", "Nb", "Nb", "Nb", "Nb", "Nb", "Nb", "Nb", "Nb", "Nb", "Nb", "Nb", "Nb", "Nb", "Nb", "Nb", "Nb", "Nb", "Nb", "Nb", "Nb", "Nb", "Nb", "Nb", "Nb", "Nb", "Nb", "Nb", "Nb", "Nb", "Nb", "Nb", "Nb", "Nb", "Nb", "Nb", "Nb", "Nb"], "cartesian_positions_angstrom": [[-3.96, 4.702, -18.481], [2.078, 4.726, -18.472], [-0.913, 4.773, -18.471], [-2.969, 10.333, -18.461], [-1.921, 7.566, -18.433], [-4.935, 7.542, -18.435], [1.072, 7.566, -18.434], [0.057, 1.882, -18.417], [-0.972, 9.025, -16.243], [1.037, 3.362, -16.282], [-2.88, 6.049, -16.288], [3.108, 6.088, -16.255], [-1.976, 3.294, -16.306], [-5.954, 6.121, -16.277], [-4.01, 8.809, -16.209], [0.124, 6.342, -16.193], [-2.013, 7.52, -14.377], [-5.722, 7.764, -14.328], [-0.759, 4.663, -14.4], [-3.214, 10.572, -14.354], [1.835, 7.307, -14.267], [-4.221, 5.112, -14.223], [2.039, 4.706, -14.074], [-2.044, 2.798, -12.096], [-2.042, 8.456, -12.081], [-0.022, 4.232, -12.022], [-5.992, 8.5, -11.981], [-3.985, 10.002, -12.023], [-4.054, 4.208, -11.971], [-2.03, 7.077, -10.05], [1.983, 7.088, -10.054], [-6.0, 7.088, -10.011], [-0.026, 5.679, -10.029], [-4.013, 5.652, -10.008], [-4.021, 11.388, -10.015], [-2.018, 8.495, -8.04], [-2.016, 2.826, -8.038], [-6.018, 8.527, -8.018], [-0.01, 4.248, -8.033], [-4.009, 9.932, -8.033], [-4.023, 4.237, -8.016], [-4.015, 5.667, -6.022], [-2.007, 7.089, -6.022], [4.015, 5.667, -6.022], [-6.022, 7.089, -6.022], [0.0, 5.667, -6.022], [-2.007, 1.422, -6.022], [-2.007, 8.5, -4.015], [2.007, 2.833, -4.015], [-2.007, 2.833, -4.015], [-4.015, 4.245, -4.015], [-4.015, 9.911, -4.015], [0.0, 4.245, -4.015], [-4.015, 5.667, -2.007], [-2.007, 7.089, -2.007], [4.015, 5.667, -2.007], [-6.022, 7.089, -2.007], [0.0, 5.667, -2.007], [-2.007, 1.422, -2.007], [-2.007, 8.5, 0.0], [-6.022, 8.5, 0.0], [-2.007, 2.833, 0.0], [-4.015, 4.245, 0.0], [-4.015, 9.911, 0.0], [0.0, 4.245, 0.0], [-4.015, 5.667, 2.007], [-2.007, 7.089, 2.007], [4.015, 5.667, 2.007], [-6.022, 7.089, 2.007], [0.0, 5.667, 2.007], [-2.007, 1.422, 2.007], [-2.007, 8.5, 4.015], [-6.022, 8.5, 4.015], [-2.007, 2.833, 4.015], [-4.015, 4.245, 4.015], [-4.015, 9.911, 4.015], [0.0, 4.245, 4.015], [-4.015, 5.667, 6.022], [-2.007, 7.089, 6.022], [4.015, 5.667, 6.022], [-6.022, 7.089, 6.022], [0.0, 5.667, 6.022], [-2.007, 1.422, 6.022], [-4.021, 4.237, 8.02], [-4.007, 9.932, 8.036], [-0.009, 4.248, 8.036], [-6.017, 8.525, 8.023], [-2.015, 2.824, 8.043], [-2.016, 8.493, 8.044], [-4.019, 11.385, 10.024], [-4.011, 5.651, 10.017], [-0.024, 5.677, 10.037], [-5.999, 7.089, 10.019], [1.985, 7.086, 10.062], [-2.028, 7.077, 10.059], [-4.052, 4.208, 11.984], [-3.982, 10.002, 12.037], [-5.99, 8.501, 11.992], [-0.02, 4.233, 12.035], [-2.039, 8.454, 12.095], [-2.043, 2.796, 12.108], [2.04, 4.716, 14.087], [-4.201, 5.107, 14.241], [1.827, 7.314, 14.285], [-3.215, 10.574, 14.376], [-0.759, 4.657, 14.417], [-5.734, 7.77, 14.342], [-2.013, 7.51, 14.392], [0.114, 6.347, 16.209], [-4.024, 8.814, 16.227], [-5.957, 6.133, 16.295], [-1.986, 3.306, 16.323], [3.1, 6.101, 16.273], [-2.889, 6.06, 16.314], [1.03, 3.373, 16.295], [-0.982, 9.036, 16.257], [0.043, 1.894, 18.431], [1.06, 7.574, 18.453], [-4.957, 7.549, 18.447], [-1.936, 7.58, 18.45], [-2.985, 10.345, 18.482], [-0.926, 4.783, 18.484], [2.065, 4.736, 18.49], [-3.98, 4.704, 18.493], [1.057, 3.327, 20.624], [-5.991, 6.151, 20.629], [-2.964, 6.145, 20.626], [-1.938, 3.328, 20.647], [3.053, 6.13, 20.632], [-3.961, 8.977, 20.638], [-0.95, 8.998, 20.652], [0.039, 6.145, 20.64], [0.058, 1.907, 22.838], [-2.97, 10.404, 22.845], [-3.968, 4.75, 22.82], [1.054, 7.57, 22.809], [2.056, 4.722, 22.806], [-4.976, 7.569, 22.814], [-1.975, 7.563, 22.831], [-0.953, 4.73, 22.832], [3.048, 6.148, 25.005], [-3.964, 9.005, 25.022], [-0.952, 8.983, 25.006], [0.045, 6.146, 25.01], [1.068, 3.333, 25.01], [-5.984, 6.139, 25.026], [-2.982, 6.157, 25.021], [-1.958, 3.327, 25.003]]}}, {"contact_face": "(110)", "contact_strains_percent": [4.0, -5.4], "area_angstrom2": 68.3, "formula": "Al21As47Ga24Nb56", "electron_barrier_eV": 0.62, "hole_barrier_eV": 1.12, "interface_energy_J_per_m2": 0.57, "rough_electron_barriers_at_the_semiconductors_upper_and_lower_faces_from_the_field_in_its_middle_eV": [0.78, 0.45], "k_mesh": [6, 2, 1], "largest_force_eV_per_angstrom": 0.037, "relaxation_settled": true, "thickest_mixed_layer_angstrom": 0.4, "contact_atoms": 56, "contact_atoms_over_3.6_angstrom_from_the_semiconductors": 36, "structure_from_the_learned_potential": {"lattice_angstrom": [[0.0, 5.667, 0.0], [-12.044, 0.0, 0.0], [-3.27, -2.526, 44.791]], "species": ["Nb", "Nb", "Nb", "Nb", "Nb", "Nb", "Nb", "Nb", "Nb", "Nb", "Nb", "Nb", "Nb", "Nb", "Nb", "Nb", "Nb", "Nb", "As", "As", "Ga", "Ga", "As", "Ga", "Nb", "Nb", "Al", "As", "Al", "Al", "As", "As", "As", "As", "As", "Ga", "Ga", "Ga", "Al", "Al", "Al", "As", "As", "As", "Ga", "As", "Ga", "As", "Ga", "As", "Al", "Al", "Al", "As", "As", "As", "Ga", "As", "Ga", "As", "Ga", "As", "Al", "Al", "Al", "As", "As", "As", "Ga", "As", "Ga", "As", "Ga", "As", "Al", "Al", "Al", "As", "As", "As", "Ga", "As", "Ga", "As", "Ga", "As", "As", "As", "As", "Al", "Al", "Al", "Ga", "Ga", "Ga", "As", "As", "As", "As", "As", "As", "Al", "Al", "Al", "Ga", "As", "Ga", "Ga", "As", "As", "As", "As", "Nb", "Nb", "Nb", "Nb", "Nb", "Nb", "Nb", "Nb", "Nb", "Nb", "Nb", "Nb", "Nb", "Nb", "Nb", "Nb", "Nb", "Nb", "Nb", "Nb", "Nb", "Nb", "Nb", "Nb", "Nb", "Nb", "Nb", "Nb", "Nb", "Nb", "Nb", "Nb", "Nb", "Nb", "Nb", "Nb"], "cartesian_positions_angstrom": [[-7.206, 5.35, -18.851], [-5.849, 2.84, -18.844], [-4.498, 0.356, -18.82], [-8.561, 2.246, -18.82], [-9.902, 4.851, -18.796], [-3.176, 3.533, -18.782], [-0.527, 4.247, -18.766], [-11.24, 1.728, -18.744], [-1.851, 1.068, -18.746], [-6.509, 1.219, -16.524], [-5.182, 4.418, -16.45], [-7.884, 3.769, -16.452], [-10.548, 3.346, -16.386], [-11.889, 5.888, -16.371], [-2.554, 5.139, -16.361], [-9.176, 0.705, -16.351], [-3.844, 1.95, -16.344], [-1.212, 2.69, -16.321], [-5.693, 2.643, -14.517], [-10.838, 1.642, -14.404], [-7.276, 5.446, -14.41], [-0.749, 4.448, -14.328], [-2.089, 1.223, -14.277], [-4.364, 5.52, -14.194], [-8.339, 2.473, -14.1], [-9.939, 4.783, -14.015], [-2.002, 2.752, -12.214], [-7.987, 4.458, -12.155], [-10.098, 2.502, -12.095], [-6.017, 2.945, -12.029], [-3.968, 4.299, -12.033], [-11.949, 4.156, -12.003], [-2.009, 1.446, -10.104], [-6.005, 1.424, -10.09], [-10.056, 1.356, -9.968], [-3.98, 5.666, -10.027], [-0.052, 5.65, -10.014], [-8.012, 5.68, -9.974], [-6.0, 2.815, -8.035], [-2.015, 2.813, -8.038], [-10.048, 2.843, -8.004], [-4.008, 4.243, -8.036], [-8.014, 4.212, -8.032], [-0.019, 4.226, -8.028], [-8.029, 0.0, -6.022], [-10.037, 1.422, -6.022], [-4.015, 0.0, -6.022], [-6.022, 1.422, -6.022], [0.0, 0.0, -6.022], [-2.007, 1.422, -6.022], [-10.037, 2.833, -4.015], [-6.022, 2.833, -4.015], [-2.007, 2.833, -4.015], [-8.029, 4.245, -4.015], [-4.015, 4.245, -4.015], [0.0, 4.245, -4.015], [-8.029, 0.0, -2.007], [-10.037, 1.422, -2.007], [-4.015, 0.0, -2.007], [-6.022, 1.422, -2.007], [0.0, 0.0, -2.007], [-2.007, 1.422, -2.007], [-10.037, 2.833, 0.0], [-6.022, 2.833, 0.0], [-2.007, 2.833, 0.0], [-8.029, 4.245, 0.0], [-4.015, 4.245, 0.0], [0.0, 4.245, 0.0], [-8.029, 0.0, 2.007], [-10.037, 1.422, 2.007], [-4.015, 0.0, 2.007], [-6.022, 1.422, 2.007], [0.0, 0.0, 2.007], [-2.007, 1.422, 2.007], [-10.037, 2.833, 4.015], [-6.022, 2.833, 4.015], [-2.007, 2.833, 4.015], [-8.029, 4.245, 4.015], [-4.015, 4.245, 4.015], [0.0, 4.245, 4.015], [-8.029, 0.0, 6.022], [-10.037, 1.422, 6.022], [-4.015, 0.0, 6.022], [-6.022, 1.422, 6.022], [0.0, 0.0, 6.022], [-2.007, 1.422, 6.022], [-4.022, 4.197, 7.974], [-12.013, 4.249, 8.038], [-8.064, 4.248, 8.046], [-1.976, 2.849, 8.0], [-6.058, 2.843, 8.015], [-10.044, 2.783, 8.11], [-4.007, 5.672, 9.887], [-8.062, 5.714, 10.025], [-12.022, 5.659, 10.052], [-2.014, 1.376, 9.952], [-6.012, 1.388, 9.999], [-10.048, 1.46, 10.25], [-4.012, 4.324, 11.893], [-0.106, 4.065, 11.936], [-7.979, 4.22, 11.942], [-5.959, 2.901, 11.892], [-2.139, 2.737, 11.941], [-10.042, 2.807, 12.459], [-0.799, 4.971, 14.054], [-2.353, 1.364, 14.049], [-4.313, 5.363, 14.128], [-7.27, 5.017, 14.186], [-8.311, 1.739, 14.348], [-5.648, 2.434, 14.35], [-11.286, 1.434, 14.526], [-9.932, 4.273, 14.691], [-2.458, 4.941, 16.282], [-1.18, 2.383, 16.286], [-3.814, 1.707, 16.272], [-5.162, 4.141, 16.297], [-6.461, 0.901, 16.337], [-7.846, 3.387, 16.364], [-9.15, 0.316, 16.43], [-11.798, 5.398, 16.51], [-10.532, 2.801, 16.635], [-1.84, 0.758, 18.727], [-3.152, 3.26, 18.708], [-4.464, 5.74, 18.732], [-5.783, 2.547, 18.742], [-7.111, 5.032, 18.781], [-8.436, 1.884, 18.821], [-0.509, 3.876, 18.833], [-11.192, 1.304, 18.879], [-9.803, 4.441, 18.887], [-1.157, 2.307, 21.189], [-11.853, 5.434, 21.214], [-10.493, 2.882, 21.218], [-3.802, 1.656, 21.167], [-2.483, 4.823, 21.175], [-6.443, 0.975, 21.179], [-5.118, 4.151, 21.177], [-9.128, 0.336, 21.206], [-7.778, 3.481, 21.191], [-1.807, 0.732, 23.602], [-0.466, 3.867, 23.601], [-11.162, 1.318, 23.581], [-4.454, 5.756, 23.599], [-3.134, 3.252, 23.599], [-7.109, 5.073, 23.585], [-5.78, 2.582, 23.59], [-9.804, 4.437, 23.574], [-8.454, 1.909, 23.571]]}, "structure_relaxed_in_r2scan": {"lattice_angstrom": [[0.0, 5.667, 0.0], [-12.044, 0.0, 0.0], [-3.244, -2.474, 44.647]], "species": ["Nb", "Nb", "Nb", "Nb", "Nb", "Nb", "Nb", "Nb", "Nb", "Nb", "Nb", "Nb", "Nb", "Nb", "Nb", "Nb", "Nb", "Nb", "As", "As", "Ga", "Ga", "As", "Ga", "Nb", "Nb", "Al", "As", "Al", "Al", "As", "As", "As", "As", "As", "Ga", "Ga", "Ga", "Al", "Al", "Al", "As", "As", "As", "Ga", "As", "Ga", "As", "Ga", "As", "Al", "Al", "Al", "As", "As", "As", "Ga", "As", "Ga", "As", "Ga", "As", "Al", "Al", "Al", "As", "As", "As", "Ga", "As", "Ga", "As", "Ga", "As", "Al", "Al", "Al", "As", "As", "As", "Ga", "As", "Ga", "As", "Ga", "As", "As", "As", "As", "Al", "Al", "Al", "Ga", "Ga", "Ga", "As", "As", "As", "As", "As", "As", "Al", "Al", "Al", "Ga", "As", "Ga", "Ga", "As", "As", "As", "As", "Nb", "Nb", "Nb", "Nb", "Nb", "Nb", "Nb", "Nb", "Nb", "Nb", "Nb", "Nb", "Nb", "Nb", "Nb", "Nb", "Nb", "Nb", "Nb", "Nb", "Nb", "Nb", "Nb", "Nb", "Nb", "Nb", "Nb", "Nb", "Nb", "Nb", "Nb", "Nb", "Nb", "Nb", "Nb", "Nb"], "cartesian_positions_angstrom": [[-7.206, 5.294, -18.785], [-5.865, 2.772, -18.765], [-4.529, 0.283, -18.729], [-8.569, 2.163, -18.779], [-9.904, 4.768, -18.765], [-3.206, 3.44, -18.709], [-0.556, 4.148, -18.73], [-11.264, 1.648, -18.748], [-1.875, 0.962, -18.711], [-6.54, 1.163, -16.407], [-5.228, 4.331, -16.327], [-7.934, 3.662, -16.429], [-10.586, 3.263, -16.34], [-11.905, 5.762, -16.365], [-2.567, 4.996, -16.287], [-9.231, 0.608, -16.31], [-3.848, 1.866, -16.288], [-1.233, 2.572, -16.282], [-5.621, 2.524, -14.377], [-10.868, 1.551, -14.306], [-7.346, 5.31, -14.364], [-0.729, 4.358, -14.278], [-2.05, 1.123, -14.218], [-4.425, 5.622, -14.146], [-8.319, 2.408, -14.066], [-9.992, 4.638, -13.985], [-2.031, 2.762, -12.258], [-8.009, 4.437, -12.12], [-10.098, 2.496, -12.06], [-5.994, 2.996, -11.98], [-3.975, 4.353, -12.022], [-11.959, 4.112, -11.958], [-2.017, 1.484, -10.104], [-6.003, 1.439, -10.067], [-10.054, 1.343, -9.95], [-3.971, 5.698, -10.008], [-0.068, 5.667, -10.026], [-8.005, 5.692, -9.97], [-6.0, 2.83, -8.034], [-2.009, 2.832, -8.041], [-10.049, 2.85, -8.014], [-4.008, 4.258, -8.024], [-8.015, 4.224, -8.021], [-0.015, 4.248, -8.023], [-8.029, 0.0, -6.022], [-10.037, 1.422, -6.022], [-4.015, 0.0, -6.022], [-6.022, 1.422, -6.022], [0.0, 0.0, -6.022], [-2.007, 1.422, -6.022], [-10.037, 2.833, -4.015], [-6.022, 2.833, -4.015], [-2.007, 2.833, -4.015], [-8.029, 4.245, -4.015], [-4.015, 4.245, -4.015], [0.0, 4.245, -4.015], [-8.029, 0.0, -2.007], [-10.037, 1.422, -2.007], [-4.015, 0.0, -2.007], [-6.022, 1.422, -2.007], [0.0, 0.0, -2.007], [-2.007, 1.422, -2.007], [-10.037, 2.833, 0.0], [-6.022, 2.833, 0.0], [-2.007, 2.833, 0.0], [-8.029, 4.245, 0.0], [-4.015, 4.245, 0.0], [0.0, 4.245, 0.0], [-8.029, 0.0, 2.007], [-10.037, 1.422, 2.007], [-4.015, 0.0, 2.007], [-6.022, 1.422, 2.007], [0.0, 0.0, 2.007], [-2.007, 1.422, 2.007], [-10.037, 2.833, 4.015], [-6.022, 2.833, 4.015], [-2.007, 2.833, 4.015], [-8.029, 4.245, 4.015], [-4.015, 4.245, 4.015], [0.0, 4.245, 4.015], [-8.029, 0.0, 6.022], [-10.037, 1.422, 6.022], [-4.015, 0.0, 6.022], [-6.022, 1.422, 6.022], [0.0, 0.0, 6.022], [-2.007, 1.422, 6.022], [-4.018, 4.204, 7.966], [-12.018, 4.266, 8.037], [-8.053, 4.258, 8.039], [-1.975, 2.854, 8.007], [-6.048, 2.849, 8.018], [-10.043, 2.803, 8.104], [-4.013, 5.671, 9.89], [-8.046, 5.729, 10.019], [-12.032, 5.674, 10.07], [-2.031, 1.377, 9.948], [-6.001, 1.408, 10.0], [-10.039, 1.468, 10.221], [-4.009, 4.362, 11.919], [-0.105, 4.024, 11.903], [-7.954, 4.258, 11.941], [-5.948, 2.926, 11.898], [-2.161, 2.732, 11.95], [-9.999, 2.858, 12.394], [-0.881, 4.784, 14.052], [-2.274, 1.336, 14.037], [-4.382, 5.474, 14.112], [-7.281, 5.043, 14.197], [-8.456, 1.779, 14.384], [-5.635, 2.428, 14.337], [-11.385, 1.327, 14.431], [-9.956, 4.311, 14.617], [-2.472, 4.898, 16.262], [-1.155, 2.391, 16.252], [-3.8, 1.691, 16.258], [-5.131, 4.132, 16.281], [-6.462, 0.879, 16.306], [-7.821, 3.375, 16.365], [-9.141, 0.274, 16.433], [-11.812, 5.343, 16.483], [-10.522, 2.756, 16.526], [-1.84, 0.72, 18.705], [-3.121, 3.244, 18.704], [-4.465, 5.725, 18.708], [-5.754, 2.52, 18.73], [-7.094, 4.998, 18.761], [-8.442, 1.858, 18.773], [-0.494, 3.847, 18.785], [-11.183, 1.305, 18.813], [-9.822, 4.411, 18.845], [-1.13, 2.3, 21.148], [-11.834, 5.426, 21.166], [-10.489, 2.855, 21.152], [-3.785, 1.669, 21.145], [-2.467, 4.816, 21.145], [-6.448, 0.935, 21.159], [-5.105, 4.141, 21.144], [-9.121, 0.308, 21.15], [-7.767, 3.46, 21.136], [-1.779, 0.73, 23.528], [-0.425, 3.858, 23.528], [-11.13, 1.305, 23.511], [-4.445, 5.744, 23.53], [-3.124, 3.236, 23.52], [-7.116, 5.052, 23.534], [-5.801, 2.531, 23.552], [-9.788, 4.412, 23.509], [-8.454, 1.902, 23.509]]}}], "notes_on_the_results": {"notes": ["in cells 1 and 2 the two interfaces together are rich in the semiconductor's anions, as the search could choose among a face's endings and add atoms; a real contact with fewer to draw on could have another barrier", "the search could add or remove atoms at the chemical potentials given, as if from a reservoir, and the interface energy includes what that gained; had the two crystals been their only source, with pure elements left over or the alloy's proportions shifted, the same cells would give 0.52 J/m², or less if those elements reacted in turn"]}, "run_times": ["structure search with the learned potential PET-MAD, 4 runs (80 to 148 atoms): 318 to 644 s each on 16 vCPUs (AMD EPYC).", "r²SCAN relaxation in our DFT code, 4 runs (80 to 148 atoms): 183 to 530 s each on 16 vCPUs (AMD EPYC, Intel Xeon).", "r²SCAN single point in our DFT code (80 atoms): 416 s on 16 vCPUs (AMD EPYC).", "r²SCAN single point in our DFT code, 2 runs (134 to 148 atoms): 220 to 231 s each on 16 vCPUs (AMD EPYC).", "r²SCAN single point in our DFT code (148 atoms): 109 s on 60 vCPUs (AMD EPYC)."]}